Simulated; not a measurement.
{"fragment": "CH3CH(CH3)CH3", "formula": "C4H10", "face": "Ru(0001)", "about": "Part of a network of reactions for the thermal atomic layer deposition of Ru on itself. The slab was cut from the crystal at rev-vdW-DF2's lattice (a = 2.711, c = 4.276 Å), and is 6.4 Å thick, with its lowest 50% of atoms held. In rev-vdW-DF2's tests of this slab with Cl, CO and an adatom, a finer k-mesh than the energies' moved an energy of adsorption by up to 0.01 eV (0.5%), a wider cell (where the site was the same) by 0.01 eV (0.6%), and more held layers by 0.07 eV (3.3%), where the percentages are of those energies' mean size.", "method": "Plane-wave PAW DFT. rev-vdW-DF2 made the structures and vibrations, from starts that learned potentials proposed, and r²SCAN+rVV10, optB88-vdW and RPBE are single points on those structures. optB88-vdW is close kin to rev-vdW-DF2, so their agreement shows little, and RPBE has no dispersion, so it binds large fragments too weakly. A star marks what is adsorbed. Each fragment is alone in its cell on a clean face, where a film that grows is crowded and rough. Energies are electronic, with no zero-point energy unless they say so. The slab is Ru64, with its lowest 32 atoms held, in a cell of 1.02 nm² by 25 Å, with a dipole correction. Its k-mesh is 2×2 shifted for structures and 3×3 shifted for energies, which are extrapolated from a Gaussian smearing of 0.2 eV. Each energy had a search for lower electronic states. rev-vdW-DF2's also tested for a magnet, and the other methods have spin only where it found one. Free molecules and solids were relaxed in rev-vdW-DF2 too, in cells and meshes of their own, and each method has one cutoff for them and the slab. Atoms count as bonded within 1.22 times the sum of their covalent radii plus 0.1 Å, and hollows of different stacking aren't told apart. Wavenumbers are with the slab held still, so by the reduced mass the stretch of a bond to one of its atoms is too low, by up to about half where that atom is much the lighter.", "search": "The learned potential PET-MAD relaxed 56 starts, which were made by docking it at random sites. It then tried 32 changes to the lowest. Another learned potential relaxed 96 more starts. DFT relaxed 4 of the proposed structures.", "known_errors": ["Against 9 binding energies of H, O and small molecules on Ru, Rh and Ir, derived from measurements, the mean absolute error was 0.33 eV (29% of the mean size) in rev-vdW-DF2, 0.49 (43%) in r²SCAN+rVV10, 0.33 (29%) in optB88-vdW and 0.29 (25%) in RPBE. In rev-vdW-DF2, all of them were too strong. RPBE's error is mostly that of NH₃ and two alkanes, which it binds too weakly or not at all. In rev-vdW-DF2, 7 differences between them of over 0.2 eV (0.61 on average) were 25% off, and 100% had the right sign. So rev-vdW-DF2 missed our pass mark (0.2 eV and 25%, with differences under 50% off and 85% right in sign). Trends between faces are barely tested. No measured case had a halogen, a precursor or a large ligand, or was on Mo or a compound.", "A random 75 early fragments were searched again, about three times as hard and from another seed. In rev-vdW-DF2 that found a state over 0.1 eV lower (3% of a mean formation energy) in 6 of them, by at most 0.8 eV. The larger ones among them had had about 50 to 65 starts on PET-MAD, where later ones have 112."], "adsorption_energy_eV": {"reaction": "CH3CH(CH3)CH3(g) → CH3CH(CH3)CH3*", "rev-vdW-DF2": -0.54, "r²SCAN+rVV10": -0.68, "optB88-vdW": -0.62, "RPBE": 0.26, "range": "0.94 eV, 179% of their mean size (0.14 eV without RPBE)", "signs": "differ, but only by RPBE's"}, "formation_energy_eV": {"reaction": "4 CH4(g) → CH3CH(CH3)CH3* + 3 H2(g)", "rev-vdW-DF2": 1.36, "r²SCAN+rVV10": 1.47, "optB88-vdW": 1.28, "RPBE": 2.63, "range": "1.35 eV, 80% of their mean size (0.19 eV without RPBE)", "signs": "agree"}, "desorption": {"about": "Whole, by detailed balance with an ideal gas, assuming that every collision sticks with no barrier, on 15 sites a nm². It may react sooner. The adsorbate's atoms vibrate harmonically on a rigid slab, with imaginary modes and those under 50 cm⁻¹ raised to that, which understates the entropy of what is loosely bound.", "°C": [200, 300, 400], "rev-vdW-DF2_zero_point_change_on_adsorbing_eV": -0.04, "free_energy_of_adsorption_at_10_Pa_eV": {"rev-vdW-DF2": [0.55, 0.77, 0.99], "r²SCAN+rVV10": [0.4, 0.63, 0.84], "optB88-vdW": [0.46, 0.68, 0.9]}, "log10_rate_constant_per_s": {"rev-vdW-DF2": [9.8, 10.7, 11.3], "r²SCAN+rVV10": [8.3, 9.5, 10.3], "optB88-vdW": [8.9, 10.0, 10.7], "range": [1.5, 1.2, 1.0]}, "unbound_at_this_structure_or_too_weakly_bound_for_a_rate_in": ["RPBE"]}, "in_rev-vdW-DF2": {"bonded": "H to 1 Ru", "bonds_to_the_slab_Å": {"H6–Ru(s)": [2.01]}, "own_bonds_Å": {"C1–C5": 1.52, "C5–H6": 1.15, "C5–C7": 1.52, "C5–C11": 1.52}, "bader_charge_e": 0.0, "bader_charges_e": {"C1": 0.02, "C5": 0.08, "C7": 0.02, "C11": 0.02}, "work_function_eV": {"clean": 5.3, "with_it": 4.76}, "d_band_centre_of_the_bonded_atoms_when_clean_eV": -1.46, "largest_move_of_a_slab_atom_Å": 0.01, "wavenumbers_cm-1": "20 32 41 88 91 101 218 256 257 359 361 443 783 858 859 929 951 952 1100 1101 1157 1231 1231 1345 1345 1372 1414 1418 1419 1440 1440 1449 2456 2914 2915 2920 2981 2982 2983 2985 2986 2988", "poses_and_their_eV_above_it_on_the_structures_mesh": [["H to 1 Ru", 0.0], ["no bond to the slab", 0.0]], "structure_Å": "C1 0.00 0.00 3.59; H2 -0.08 -1.03 3.21; H3 0.94 0.43 3.22; H4 0.06 -0.05 4.69; C5 -1.20 0.84 3.17; H6 -1.20 0.84 2.03; C7 -2.52 0.23 3.59; H8 -3.38 0.81 3.20; H9 -2.60 0.20 4.69; H10 -2.62 -0.81 3.22; C11 -1.07 2.30 3.59; H12 -1.05 2.38 4.69; H13 -1.91 2.90 3.22; H14 -0.13 2.74 3.21; Ru(s) -1.19 0.83 0.01"}, "run_times": ["a search for a fragment's poses with the learned potential PET-MAD (78 atoms): 197 s on 16 vCPUs (AMD EPYC).", "relaxations with a learned potential, and not DFT (78 atoms): 16 s on one shared H100.", "rev-vdW-DF2 relaxation of a slab, 5 runs (64 to 78 atoms): 29 to 213 s each on 16 vCPUs (AMD EPYC).", "rev-vdW-DF2 single point on a slab, with a search for lower electronic states, 3 runs (64 to 78 atoms): 18 to 319 s each on 16 vCPUs (AMD EPYC).", "r²SCAN+rVV10 single point on a slab, with a search for lower electronic states, 2 runs (64 to 78 atoms): 115 to 126 s each on 16 vCPUs (AMD EPYC).", "optB88-vdW single point on a slab, with a search for lower electronic states, 2 runs (64 to 78 atoms): 35 to 41 s each on 16 vCPUs (AMD EPYC).", "RPBE single point on a slab, with a search for lower electronic states, 2 runs (64 to 78 atoms): 31 to 37 s each on 16 vCPUs (AMD EPYC).", "rev-vdW-DF2 force constants of an adsorbate by finite differences in the DFT code, 3 runs (78 atoms): 328 to 400 s each on 16 vCPUs (AMD EPYC)."]}